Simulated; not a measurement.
{"formula": "Mg2Rh4Si3", "space_group": "Cmce", "property": "optical response and colour of a metal", "method": {"name": "r²SCAN", "program": "dft", "known_error": "In our tests on 21 metals, its reflectance near 633 nm missed the measured one by 4 percentage points in the median, but by 19 to 28 in copper, TiN and AuAl₂, and in an earlier test by 38 in VN."}, "notes": ["The spectrum is that of independent particles, without local fields or spin–orbit coupling. The free electrons' damping isn't calculated, but taken as 0.1 eV. The transitions between bands are smeared by 0.1 eV, and their lifetimes, which would smooth peaks and dips, are left out.", "A reflectance is a flat surface's at normal incidence, and the colour is that of its mirror reflection in daylight. They and ε are means over polarisations. The film is free-standing and has that mean ε, and the sunlight is AM1.5G. The sphere is far smaller than the wavelength, and a value for a range is a mean over photon energy.", "The lowest plasmon is taken as the first energy at which ε₁ rises through zero with an ε₂ under 2, or under 5 if that zero is sharp. The strongest peak of energy loss can lie far higher. Over 8 eV ε₁ often grazes zero, so the plasmon can be many eV wide, and another zero could have counted. Its energy hasn't been tested against measurement."], "structure": {"cell": {"a": 5.505, "b": 13.565, "c": 7.048}, "sites": [["Mg", "8f", 0, 0.1057, 0.4231], ["Rh", "8e", 0.25, 0.4445, 0.25], ["Rh", "8f", 0, 0.1805, 0.0311], ["Si", "4a", 0, 0, 0], ["Si", "8e", 0.25, 0.2731, 0.25]], "relaxed_in": "r²SCAN", "starting_structure": "a calculated one from the Alexandria database"}, "values": {"unscreened_plasma_energy_of_free_electrons_eV": 3.13, "least_unscreened_plasma_energy_over_polarisations_eV": 2.7, "polarisation_of_plasmon_and_onset": "along c", "lowest_plasmon_eV": 20.11, "interband_onset_eV": null, "reflectance_percent": {"450 nm": 48, "550 nm": 47, "633 nm": 53, "650 nm": 54}, "permittivity_at_633_nm": {"ε1": -2.3, "ε2": 15}, "interband_ε2": {"0.5 eV": 83, "0.75 eV": 51, "1 eV": 34, "1.25 eV": 26, "1.5 eV": 22, "2 eV": 15, "3 eV": 11, "5 eV": 7.0}, "plasmonic_quality_−ε1/ε2_at_633_nm": 0.15, "colour_CIELAB": {"L*": 75, "a*": 3, "b*": 1, "C*": 3}, "sunlight_absorbed_by_an_opaque_piece_percent": 42, "daylight_through_a_10_nm_film_percent": 30, "width_of_hyperbolic_range_eV": 0.0, "absorption_of_a_small_sphere_in_water_um2_per_um3": {"400 to 700 nm": 18, "700 to 1350 nm": 6.1}, "mean_interband_ε2_from_800_to_2500_nm": 40}, "ground_state": {"method": "r²SCAN", "program": "dft", "energy_above_hull_meV_per_atom": 42, "magnetic_order": "none"}, "notes_on_the_results": {"notes": ["The free electrons' plasma energy is 3.13 eV (3.1 along a, 2.7 along b and 3.5 along c). The plasmon is given for light polarised along c, where the crystal conducts best. That polarisation's ε₁ first rises through zero at 4.41 eV, but with an ε₂ of 7.0 that is too damped to count as a plasmon. The lowest zero that is sharp, or has little loss, is the plasmon at 20.11 eV.", "For light polarised along c, the ε₂ of the transitions between bands is already over 1 at 0.3 eV, the lowest energy that is looked at, so no onset is given. A clear window, in which it stays under 1 just above the plasmon, is looked for only where the plasmon lies under 5 eV.", "At 633 nm, depending on the polarisation, it reflects 51% along a, 52% along b and 55% along c, a contrast of 3 points by the unrounded values.", "The absorption of a small sphere of it in water has no strong, clear peak between 0.5 and 5 eV, but rises to 54 μm² per μm³ by 5 eV. The sphere's plasmon needs ε₁ near −3.5 and a small ε₂.", "From 2.12 eV to 4.40 eV, ε₁ is negative for one polarisation and positive for another, and that is the widest of several such stretches. But to count as hyperbolic it has to be larger in size than ε₂ in both, and no such range is 0.05 eV wide. Within that stretch it comes nearest at 2.90 eV, where ε is 3.2 + 10i along a, −3.2 + 10i along b and −2.1 + 15i along c."]}, "run_times": {"this_property": ["r²SCAN single point with independent-particle optics (18 atoms, 240 k-points, 120-point k-mesh for the optics, 223 bands, k·p interpolation between the k-points): 47 s on 16 vCPUs (AMD EPYC)."]}}